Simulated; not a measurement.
{"formula": "Ca2Co3O8", "space_group": "P6_3mc", "property": "orbital make-up of the electronic states", "method": {"name": "r²SCAN+U (U = 2.3 eV on Co), with Löwdin's projections of the states", "program": "our DFT code", "known_error": "In our tests on eleven compounds of Cr to Ni, VASP's U, which acts on other orbitals than our DFT code's, gave the d states 1 to 9 points more of the valence edge, in one made the lowest empty state another band's, and moved the d states' centre up by up to 0.4 eV and the anion's p down by up to 0.6 in the five where those were compared, while another choice of orbitals often changes a share by 10 to 60% of itself."}, "notes": ["Our DFT code projects the states on free atoms' orbitals, made orthogonal by Löwdin's method, and our own script averages over energy, so counts and shares are approximate.", "A shell's centre is the mean energy of the middle 80% of its filled states, over all its element's atoms, and its marks are the means around their 10% and 90% points. Its count includes its share of the bonds, so a formally empty shell has one too.", "What a shell has below the lowest energy that is counted, as in the 2s bands of N, O and F, is left out, so its count can be short.", "Energies are from the valence-band top, and states are counted down to −12 eV. A shell may have gaps between its marks, so its centre is a mean and needn't be a level. Weight in a distant band can pull a mark far out, and the centre too.", "The U lowers the filled states of the shell that it acts on and raises the empty ones, so these figures depend on its size.", "The shares of the highest filled and the lowest empty state are means over any states that are degenerate with them. Those within 0.3 eV can differ, since a flatter band nearby can outweigh that state.", "The rest of the states lies in shells that aren't named, such as most elements' outer s, or in no orbital, as between the atoms. Most metals' empty p shells aren't projected on, so their neighbours' counts and shares take in part of that weight.", "The empty d shell of Ca is projected on for the shares, and not for the counts.", "The d shell of Ca is wide enough to take in part of the neighbours' states, so its weight in the filled states can be too high.", "The remaining notes are on the crystal's structure and ground state.", "In our tests on oxides, the gap in r²SCAN with a U missed measured ones by 0.5 eV on average, and was about as often too wide as too narrow.", "r²SCAN+U can choose the wrong magnetic order, or give one to a crystal that really has none."], "caution": "The crystal's structure or ground state is in some doubt; see the notes after the results.", "structure": {"cell": {"a": 5.766, "c": 10.441}, "sites": [["Ca", "2b", "1/3", "2/3", 0], ["Ca", "2b", "1/3", "2/3", 0.4146], ["Co", "6c", 0.1644, 0.8356, 0.6922], ["O", "2a", 0, 0, 0.0962], ["O", "2b", "1/3", "2/3", 0.7872], ["O", "6c", 0.1516, 0.8484, 0.2808], ["O", "6c", 0.4786, 0.5214, 0.5956]], "relaxed_in": "r²SCAN+U (U = 2.3 eV on Co)", "starting_structure": "a calculated one from the Alexandria database"}, "values": {"filled_shells": {"Co 3d": {"electrons_per_atom": 6.9, "centre_eV": -3.32, "lower_mark_eV": -5.6, "upper_mark_eV": -1.0}, "O 2p": {"electrons_per_atom": 5.0, "centre_eV": -2.75, "lower_mark_eV": -5.3, "upper_mark_eV": -0.6}}, "shares_within_0.3_eV_of_the_valence_band_top_percent": {"O 2p": 86, "Co 3d": 10, "Ca 3d": 3, "the rest": 1}, "shares_within_0.3_eV_of_the_conduction_band_bottom_percent": {"Co 3d": 74, "O 2p": 24, "Ca 3d": 2, "the rest": 1}, "shares_of_the_highest_filled_state_percent": {"O 2p": 90, "Co 3d": 7, "Ca 3d": 2, "the rest": 1}, "shares_of_the_lowest_empty_state_percent": {"Co 3d": 81, "O 2p": 16, "Ca 3d": 1, "the rest": 1}, "other_spins_edge_below_the_valence_band_top_eV": 0.33, "other_spins_edge_above_the_conduction_band_bottom_eV": 0.33, "top_and_bottom_have_opposite_spins": false}, "ground_state": {"method": "r²SCAN+U", "program": "our DFT code", "energy_above_hull_meV_per_atom": 134, "magnetic_order": "ferromagnetic", "kind_of_order_is_decided_in_this_method": false}, "notes_on_the_results": {"notes": ["The remaining notes are on the crystal's structure and ground state.", "Another structure of this formula, one from the Materials Project in space group P-1, lies 94 meV per atom below the crystal.", "The magnetic order is undecided, since the lowest states are too close to rank with confidence.", "The electrons with a U may settle in several states, and this is the lowest that a search found in this cell."]}, "run_times": {"this_property": ["Our DFT code, r²SCAN+U single point with density of states, 2 runs (26 atoms, 75 k-points, 726-point k-mesh for the density of states, spin-polarised): 75 to 91 s each on 16 vCPUs (AMD EPYC).", "Of these, the runs added for the analysis of the shells (methods run: r²SCAN+U) used 24 vCPU-minutes.", "Of these, the runs added for the analysis of the band edges (methods run: r²SCAN+U) used 20 vCPU-minutes.", "A calculation may also rest on runs that weren't added for it."]}}